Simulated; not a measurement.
{"formula": "Cs3Bi2Br9", "space_group": "P-3m1", "property": "point defect", "of": {"defect": "Br vacancy", "site": ["Br", "6i", 0.1638, 0.8362, 0.6593]}, "method": {"name": "r²SCAN+rVV10 supercell at one k-point, searched from several starting structures in PBEsol, corrected for its size, and set against HSE06's band edges", "program": "VASP 6.6.1, with our DFT code for the band edges and the permittivity, and pydefect 0.10.1 for the correction", "known_error": "Seven anion vacancies' levels were 0.6 eV from measured ones on average; formation energies were 0.5 eV off for Schottky and Frenkel pairs, nearly all in halides, and a like calculation of neutral oxygen vacancies was 0.8 eV off."}, "notes": ["In such a compound of Bi, HSE06's gap may be too wide as well as too narrow, and the levels' depths err with it. The edges' error also passes into the formation energies of charged states, and of those with a shallow or localised carrier.", "The remaining notes are on the crystal's structure and ground state.", "Without spin–orbit coupling, the gap in r²SCAN+rVV10 of a compound of Pb, Bi or Po can be far wider than the real one, as it is in PbTe and Bi₂Te₃.", "With spin–orbit coupling a gap in r²SCAN+rVV10 is usually too narrow, so it needn't be nearer the real one than the gap without."], "caution": "Some of these results are doubtful; see the notes after them.", "values": {"host_band_gap_eV": 3.13, "stable_charges": [1, 0, -1], "transition_levels": [{"charges": "+1/0", "above_valence_band_eV": 1.87, "below_conduction_band_eV": 1.27}, {"charges": "0/-1", "above_valence_band_eV": 2.79, "below_conduction_band_eV": 0.34}], "formation_energy_with_fermi_level_at_valence_band_top_eV": {"+1": -0.8, "0": 1.06, "-1": 3.86}, "formation_energy_with_fermi_level_in_mid_gap_eV": 0.76, "growth_for_these_energies": {"favours_the_defect": "most", "chemical_potentials_from_elements_at_0_K_eV": {"Br": -1.2}, "in_equilibrium_with": ["elemental Bi", "solid Cs₃BiBr₆ from OQMD"]}, "opposite_growth": {"chemical_potentials_from_elements_at_0_K_eV": {"Br": -1.08}, "in_equilibrium_with": ["Br₂ gas at 1000 K and 1 bar"], "adds_to_formation_energy_eV": 0.12}, "unpaired_electrons": {"+1": 0, "0": 1, "-1": 0}, "capture_of_a_carrier": {"charge_before": 0, "captures": "hole", "zero_phonon_line_eV": 1.87, "relaxation_energy_eV": 0.88, "mean_phonon_energy_meV": 13, "huang_rhys_factor": 67.5, "classical_barrier_to_nonradiative_capture_eV": 0.28, "emission_peak_if_radiative_eV": 0.99, "emission_width_at_300_K_eV": 0.51}}, "structure": {"cell": {"a": 7.896, "c": 9.798}, "sites": [["Cs", "1a", 0, 0, 0], ["Cs", "2d", "1/3", "2/3", 0.336], ["Bi", "2d", "1/3", "2/3", 0.8068], ["Br", "3e", 0.5, 0, 0], ["Br", "6i", 0.1638, 0.8362, 0.6593]], "relaxed_in": "r²SCAN+rVV10", "starting_structure": "a measured one from the Crystallography Open Database"}, "ground_state": {"method": "r²SCAN+rVV10", "program": "our DFT code", "energy_above_hull_meV_per_atom": 0, "magnetic_order": "none"}, "notes_on_the_results": {"notes": ["Charges from +1 to −1 were calculated, in a supercell of 56 atoms whose images lie 9.8 Å apart. There, at one mean-value k-point, away from Γ, VASP relaxed six defect structures with PBEsol, and then, with r²SCAN+rVV10, the best at each charge that the defect held. A relaxation stops, often at its first step in the second functional, once it is predicted to gain under 4 meV more in the first or 8 meV in the second, and that gain is counted. One that runs out of steps may have up to 50 meV left. The size correction (after Kumagai and Oba) uses a static permittivity taken as 9.5 to 9.7 by axis. In our DFT code's perturbation theory with r²SCAN a polar vibration is too near zero in frequency to fix the permittivity, and that vibration is taken as real and very soft. Of two sites it is on the one that is lowest at a charge of +1, by 0.06 eV in PBEsol. Its other charges were started only there, and on another site its levels may differ.", "Aligned by the mean electrostatic potential, HSE06's valence-band top lies 0.24 eV below r²SCAN+rVV10's, and its conduction-band bottom 0.14 eV above r²SCAN+rVV10's, whose gap is 2.75 eV with the supercell's settings. These values leave out spin–orbit coupling, which narrows the ground state's gap by 0.85 eV. Unless it is said below, a deep level stays put while those edges move, so its depth changes by that edge's shift.", "At a charge of +1, its nearest Bi (at first 2.73 Å away) moves about 0.05 Å outwards. At a charge of 0, with one unpaired electron and 77% of the atoms' spin on one Bi, its nearest Bi (at first 2.73 Å away) moves about 0.35 Å inwards. At a charge of −1, its nearest Bi (at first 2.73 Å away) moves about 0.55 Å inwards.", "At a charge of 0 the defect can capture a hole from the valence-band top, which frees 1.87 eV. The atoms then move, by 9.4 amu^½ Å in mass-weighted distance, and give 0.88 eV to phonons, so the emission peaks at 0.99 eV. Of that relaxation, 0.21 eV is the correction for the cell's size, mostly for the ions' polarisation beyond it. The motion and its forces are only those within the cell. By the forces that set off that motion, the phonons' mean energy is 13 meV, and so the Huang–Rhys factor is 68. That makes the band 0.25 eV wide at half its height in the cold, and 0.51 eV at 300 K. The two states' parabolas cross 0.28 eV up, which is the classical barrier to capture without light. Any error in HSE06's gap passes into these energies. Stiff modes rule the phonons' mean energy, so the Huang–Rhys factor is a lower bound. In our tests in GaN, this method's emission peaks were 0.15 to 0.9 eV too low.", "Br₂ is taken as no richer than at 1000 K and 1 bar, and all else is at 0 K. With the Fermi level less than 0.80 eV above the valence-band top its energy is below zero, so it would form until it had pushed the Fermi level back.", "Another form of this crystal is 4 meV per atom lower, so this one may be unstable to a distortion that this supercell can't hold."]}, "run_times": {"this_property": ["Our DFT code, r²SCAN single point, 2 runs (14 atoms): 8 s (18 k-points) and 23 s (100 k-points) on 4 vCPUs (AMD EPYC).", "Our DFT code, r²SCAN single point with band energies (14 atoms, 18 k-points, bands at 45 k-points): 11 s on 16 vCPUs (AMD EPYC).", "Our DFT code, r²SCAN single point with band energies (14 atoms, 18 k-points, bands at 15 k-points): 18 s on 4 vCPUs (AMD EPYC).", "Our DFT code, HSE06 single point with band energies (14 atoms, 18 k-points, bands at 2 k-points): 85 s on 16 vCPUs (Intel Xeon).", "Our DFT code, r²SCAN single point with band energies (14 atoms, 36 k-points, bands at 4 k-points): 14 s on 4 vCPUs (Intel Xeon).", "Our DFT code, r²SCAN DFPT Γ-point phonons, permittivity and Born charges with their ground state (14 atoms, 36 k-points, further k-points of its own for the field's response): 56 s on 16 vCPUs (Intel Xeon).", "pydefect, finite-size charge corrections, 7 runs: 2 to 3 s each on 4 vCPUs, summing to 17 s.", "Its runs, timed or not, include those on the perfect crystal, and any on an element, but not those behind its hull of competing phases."]}}